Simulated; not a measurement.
{"property": "core-level binding energies and their shifts (XPS)", "surface": "hydroxylated hexagonal La₂O₃(0001), with 10.0 OH per nm²", "species": "What this step leaves on the surface.", "step": "Co-reactant's ligand exchange, on hydroxylated hexagonal La₂O₃(0001), with 10.0 OH per nm²: first Hf(NMe₂)₄ binds at O–H and loses NMe₂ as HNMe₂; and in this step H₂O replaces the grafted group's NMe₂ with OH, releasing HNMe₂", "equation": "O–Hf(NMe₂)₃* + H₂O → O–Hf(NMe₂)₂(OH)* + HNMe₂", "notation": "A star marks what is bound to the surface. The atoms before a grafted atom count the surface's hydrogens that its ligands have taken, and it may be bonded to more. NMe₂ is dimethylamido.", "molecules": ["Hf(NMe₂)₄, tetrakis(dimethylamido)hafnium (TDMAH)", "H₂O, water", "HNMe₂, dimethylamine"], "structure_from": "r²SCAN+rVV10 in our DFT code relaxed it, after a search with a learned potential. In that functional the step's energy is -0.68 eV, where a negative one is downhill. That doesn't show that the step occurs, and the product may have lower forms.", "series": ["Core levels after a step on several surfaces: first Hf(NMe₂)₄ binds at X–H and loses NMe₂ as HNMe₂; and in this step H₂O replaces the grafted group's NMe₂ with OH, releasing HNMe₂, changing the surface", "Core levels after a step on hydroxylated hexagonal La₂O₃(0001), with 10.0 OH per nm²: first M(NMe₂)₄ binds at O–H and loses NMe₂ as HNMe₂; and in this step H₂O replaces the grafted group's NMe₂ with OH, releasing HNMe₂, changing the central atom M", "Core levels after a step on hydroxylated hexagonal La₂O₃(0001), with 10.0 OH per nm²: first HfL₄ binds at O–H and loses L as HL; and in this step H₂O replaces the grafted group's L with OH, releasing HL, changing the ligand L", "Core levels after a step on hydroxylated hexagonal La₂O₃(0001), with 10.0 OH per nm²: first a precursor of Hf binds at O–H and loses NMe₂ as HNMe₂; and in this step H₂O replaces the grafted group's NMe₂ with OH, releasing HNMe₂, changing the rest of the precursor"], "slab": "The slab was cut from the bulk crystal, with 2 layers of five planes, of which the lowest is held. Water was split on it, at places that were sought with the learned potential PET-MAD and ranked in r²SCAN+rVV10. Its top layer is an oxyhydroxide, with one OH in twelve buried. Its back is bare and relaxed. Here its cell has 61 O, 36 La, 24 H, Hf, 4 C and 2 N in all, on 1.20 nm², which makes 0.83 of the added species per nm². The ending has many forms. This is the lowest that a search found in this cell, and an adsorbate may bring about a lower one. The clean face is metastable, as a rearranged form of a slab of 108 atoms lies about 0.2 eV lower in r²SCAN+rVV10.", "definition": "A binding energy is the energy that takes one electron out of that atom's core shell, with the other electrons relaxed and the nuclei held, as in the main line of an X-ray photoelectron spectrum (XPS). It counts from the clean face's vacuum level, with the substrate's own lines held where they are on the clean face, as spectra are aligned in practice. A measured spectrum counts from the sample's Fermi level, and so lies several eV lower, so it's the distances between the lines here, the substrate's included, that compare with one. A shift is this line less the other, so that a positive one is a higher binding energy. Its initial-state part is the change in the depth of the shell's Kohn–Sham level without a hole, and its final-state part is the rest, which is negative where the hole is better screened. Satellites, multiplets and vibrations are left out.", "method": "Plane-wave PAW DFT in VASP 6.6.1, in r²SCAN, HSE06 and PBEsol, all on that one structure, with a cutoff of 450 eV, real-space projectors, Gaussian smearing of 0.05 eV, the Γ point, and the Coulomb kernel cut off across the vacuum. The PAW files are O, La, H, Hf_sv_GW, C and N_GW. Each energy is the difference of two self-consistent total energies, with and without the hole (ΔSCF). The hole is spherical and has no spin, and the rest of the core is frozen. The runs have no spin. The electron leaves the slab. Our own classical correction turns the thin slab, with a hole in every cell, into a thick solid with one hole. It treats the hole as a charge in a layered dielectric (after Komsa and Pasquarello, Phys. Rev. Lett. 110, 095505, 2013), whose permittivity is the slab's own answer to a field in r²SCAN. With a hole the bands' fillings are held, with few or no empty bands, so VASP's warnings of too few bands and of their order are expected. The energy is minimised until a step gains under 3 meV, or for at most 16 steps (twice, if those still gain over 30), in PBEsol from the ground state's orbitals, and then in each other functional from the last one's. That aims at the state which grows out of the ground state, though where the hole pulls an empty level down, electrons can drift into it. Charges are Bader's, from critic2, and count the hole's own. They're only a rough guide to a shift, since a hole makes its atom's basin swell, and the border between two atoms of one element moves easily. So a species' gain of Bader electrons overstates what the hole draws from the slab, most of all where its atom is bonded to the surface. A bond here is a distance within about 0.4 Å of the sum of two covalent radii.", "scale": "The calculation gives only differences, so each functional is made to match one measured line of each element, which no shift depends on: Hf 4f7/2 at 14.2 eV from the Fermi level in hafnium (as given by the X-Ray Data Booklet), with HSE06 made to match r²SCAN on HfCl4 gas instead; O 1s at 539.9 eV in H2O gas (as given by Ozaki et al., 2016); N 1s at 405.52 eV in NH3 gas (as given by Jana and Herbert, 2023); C 1s at 290.84 eV in CH4 gas (as given by Wang and Chong, 2025). ", "known_errors": "Our lab check was on OH, water and small molecules on oxides, half of them on TiO₂. r²SCAN missed 14 measured shifts between two lines of one element in one sample by 0.30 eV on average, or 11% of their mean size (HSE06 by 0.31 eV and PBEsol by 0.29 eV), and by 1.1 at most, and had the right sign in 14 of the 14 of 0.2 eV or more. It missed 4 distances between lines of unlike elements by 0.34 eV on average, or 0.16% (HSE06 by 0.26 eV and PBEsol by 0.53 eV), and by 0.5 at most. That met our own marks. It had no case like this one, with such a species on this sort of substrate, so these values' errors may be larger. A transition metal's own line in a compound is less sure: r²SCAN missed 6 measured shifts of Ti, Cr, Fe and Co between gases by 0.45 eV on average, or 18% (HSE06 by 0.30 eV). The scale of Hf is set in a metallic crystal, and carries over to other materials less well. On such scales r²SCAN's binding energies of gases were off from measurements by -0.1 to +0.1 eV for Sn, -1.2 to -0.3 eV for Ti, -1.1 to -0.3 eV for Cr, +0.3 to +0.4 eV for Fe and +0.2 to +0.9 eV for Co (at most 0.3%), and no other element was tested. A distance between such a line and another element's has that error too, and shifts between like compounds should be surer. On the molecules by which we chose the PAW files, r²SCAN's shifts differed on average from those of all-electron PySCF, whose whole core relaxes, by 0.04 eV for Hf (2%; 3 molecules; 0.25 eV in the final-state part alone), 0.03 eV for O (2%; 8 molecules; 0.05 eV in the final-state part alone), 0.04 eV for N (1%; 8 molecules; 0.02 eV in the final-state part alone) and 0.05 eV for C (1%; 10 molecules; 0.03 eV in the final-state part alone). In tests on a few insulators and semiconductors, a line moved by 0.03 eV on average and 0.16 at most with the holes twice as far apart, at the same coverage (21 holes, in PBEsol); by 0.03 eV on average and 0.10 at most with a thicker slab (9 holes, in PBEsol); by 0.01 eV on average and 0.08 at most with a finer k-mesh (15 holes, in PBEsol); by 0.03 eV on average and 0.13 at most with a cutoff of 600 eV and exact projectors (9 holes, in r²SCAN). Between our thin slabs of one compound, the distance of the substrate's own lines from each other varies by up to about 0.4 eV (0.7 in SrTiO₃). No shift of a surface species from a free molecule was checked against measurements, and such a one also has the error of the face's vacuum level. The lines are for this coverage, and include the field of the species in the other cells. In three PBEsol tests outside metals, a quarter of the coverage moved a line by 0.14 to 0.37 eV, or 14 to 27% of the species' change to the vacuum level. A line also depends on its structure: bonds 0.02 Å shorter moved one molecule's Hf 4f by 0.22 eV.", "not_calculated": "La's line, which charge transfer splits in two.", "substrate": {"about": "Its own lines are of a hole on one atom near the clean slab's middle, which is only 6 Å under its outermost atoms, moved by their initial-state shifts to the mean of that element's atoms there.", "doubt": "The energy of the hole in O was slow to settle, so such a line, and the shifts from it, are less sure.", "binding_energy_eV": {"O 1s": {"r²SCAN": 532.08, "HSE06": 532.0, "PBEsol": 532.34}}, "standard_deviation_of_those_atoms'_levels_in_r²SCAN_eV": {"O": 0.11}, "electronic_permittivity_in_the_slab's_middle_in_r²SCAN": 4.2, "change_of_the_vacuum_level_from_the_clean_face's_in_r²SCAN_eV": 0.78}, "lines": [{"line": "Hf 4f7/2", "atom": "Hf1", "which_is": "Hf in C4H13HfN2O, bonded to O and 2 N, and to 3 O of the surface", "atoms_like_it_with_itself": 1, "bond_lengths_ang": {"O": [2.08], "N": [2.08, 2.17], "surface O": [1.99, 2.21, 2.35]}, "height_over_the_clean_face's_outermost_heavy_atom_ang": 1.2, "doubt": "Its energy was slow to settle, as La₂O₃'s is without a hole too, and so is a little less sure.", "binding_energy_eV": {"r²SCAN": 18.88, "HSE06": 18.87, "PBEsol": 18.57}, "shifts": [{"from": "free Hf(NMe2)4's Hf bonded to 4 N", "eV": {"r²SCAN": -1.32, "HSE06": -1.32, "PBEsol": -1.35}, "initial-state_part_in_r²SCAN_eV": -0.63, "final-state_part_in_r²SCAN_eV": -0.69}], "in_r²SCAN": {"bader_charge_without_and_with_the_hole_e": [2.55, 2.63], "species'_gain_of_bader_electrons_with_the_hole": 0.38, "correction_for_the_hole's_images_already_included_eV": 3.34}}, {"line": "O 1s", "atom": "O2", "which_is": "O in C4H13HfN2O, bonded to H and Hf", "atoms_like_it_with_itself": 1, "bond_lengths_ang": {"H": [0.96], "Hf": [2.08]}, "hydrogen_bonds": ["accepted from O, 1.99 Å from the H"], "height_over_the_clean_face's_outermost_heavy_atom_ang": 2.2, "doubt": "Its energy was slow to settle, as La₂O₃'s is without a hole too, and so is a little less sure.", "binding_energy_eV": {"r²SCAN": 534.38, "HSE06": 534.32, "PBEsol": 534.4}, "shifts": [{"from": "the substrate's own line", "eV": {"r²SCAN": 2.29, "HSE06": 2.31, "PBEsol": 2.06}, "initial-state_part_in_r²SCAN_eV": 0.54, "final-state_part_in_r²SCAN_eV": 1.75}, {"from": "free H2O's O bonded to 2 H", "eV": {"r²SCAN": -5.52, "HSE06": -5.58, "PBEsol": -5.5}, "initial-state_part_in_r²SCAN_eV": -2.58, "final-state_part_in_r²SCAN_eV": -2.94}], "in_r²SCAN": {"bader_charge_without_and_with_the_hole_e": [-1.36, -0.81], "species'_gain_of_bader_electrons_with_the_hole": 0.19, "correction_for_the_hole's_images_already_included_eV": 3.44}}, {"line": "N 1s", "atom": "N3", "which_is": "N in C4H13HfN2O, bonded to 2 C and Hf", "atoms_like_it_with_itself": 2, "bond_lengths_ang": {"C": [1.45, 1.45], "Hf": [2.17]}, "hydrogen_bonds": ["accepted from O, 2.02 Å from the H"], "height_over_the_clean_face's_outermost_heavy_atom_ang": 1.7, "doubt": "Its energy was slow to settle, as La₂O₃'s is without a hole too, and so is a little less sure.", "binding_energy_eV": {"r²SCAN": 400.92, "HSE06": 400.98, "PBEsol": 401.07}, "shifts": [{"from": "free Hf(NMe2)4's N bonded to 2 C and Hf", "eV": {"r²SCAN": -2.04, "HSE06": -2.03, "PBEsol": -2.06}, "initial-state_part_in_r²SCAN_eV": -1.21, "final-state_part_in_r²SCAN_eV": -0.83}], "in_r²SCAN": {"bader_charge_without_and_with_the_hole_e": [-1.31, -1.21], "species'_gain_of_bader_electrons_with_the_hole": 0.17, "range_of_the_like_atoms'_initial-state_shifts_from_this_one_eV": [0.0, 0.07], "correction_for_the_hole's_images_already_included_eV": 3.4}}, {"line": "C 1s", "atom": "C4", "which_is": "C in C4H13HfN2O, bonded to 3 H and N", "atoms_like_it_with_itself": 4, "bond_lengths_ang": {"H": [1.09, 1.1, 1.11], "N": [1.45]}, "height_over_the_clean_face's_outermost_heavy_atom_ang": 2.3, "doubt": "Its energy was slow to settle, as La₂O₃'s is without a hole too, and so is a little less sure.", "binding_energy_eV": {"r²SCAN": 288.96, "HSE06": 288.99, "PBEsol": 288.89}, "shifts": [{"from": "free Hf(NMe2)4's C bonded to 3 H and N (the mean of 8 such atoms, at 290.92 eV in r²SCAN, which lie from 290.85 to 290.98)", "eV": {"r²SCAN": -1.95, "HSE06": -1.95, "PBEsol": -2.0}, "initial-state_part_in_r²SCAN_eV": -1.03, "final-state_part_in_r²SCAN_eV": -0.92}], "in_r²SCAN": {"bader_charge_without_and_with_the_hole_e": [0.36, -0.76], "species'_gain_of_bader_electrons_with_the_hole": 0.12, "range_of_the_like_atoms'_initial-state_shifts_from_this_one_eV": [-0.05, 0.24], "correction_for_the_hole's_images_already_included_eV": 3.44}}, {"line": "O 1s", "atom": "O5", "which_is": "surface O bonded to H and 3 La, and to Hf of the species", "atoms_like_it_with_itself": 1, "bond_lengths_ang": {"H": [0.97], "La": [2.69, 2.72, 3.02], "species Hf": [2.35]}, "hydrogen_bonds": ["donated to O, 1.99 Å from the H"], "height_over_the_clean_face's_outermost_heavy_atom_ang": -0.1, "doubt": "Its energy was slow to settle, as La₂O₃'s is without a hole too, and so is a little less sure.", "binding_energy_eV": {"r²SCAN": 534.25, "HSE06": 534.2, "PBEsol": 534.23}, "shifts": [{"from": "the substrate's own line", "eV": {"r²SCAN": 2.17, "HSE06": 2.2, "PBEsol": 1.89}, "initial-state_part_in_r²SCAN_eV": 0.95, "final-state_part_in_r²SCAN_eV": 1.22}], "in_r²SCAN": {"bader_charge_without_and_with_the_hole_e": [-1.37, -0.85], "correction_for_the_hole's_images_already_included_eV": 3.18}}, {"line": "O 1s", "atom": "O6", "which_is": "surface O bonded to H and 2 La, and to Hf of the species", "atoms_like_it_with_itself": 1, "bond_lengths_ang": {"H": [0.96], "La": [2.55, 2.57], "species Hf": [2.21]}, "height_over_the_clean_face's_outermost_heavy_atom_ang": 0.0, "doubt": "Its energy was slow to settle, as La₂O₃'s is without a hole too, and so is a little less sure.", "binding_energy_eV": {"r²SCAN": 534.82, "HSE06": 534.79, "PBEsol": 534.8}, "shifts": [{"from": "the substrate's own line", "eV": {"r²SCAN": 2.74, "HSE06": 2.79, "PBEsol": 2.46}, "initial-state_part_in_r²SCAN_eV": 1.36, "final-state_part_in_r²SCAN_eV": 1.38}], "in_r²SCAN": {"bader_charge_without_and_with_the_hole_e": [-1.37, -0.85], "correction_for_the_hole's_images_already_included_eV": 3.17}}, {"line": "O 1s", "atom": "O7", "which_is": "surface O bonded to 2 La, and to Hf of the species", "atoms_like_it_with_itself": 1, "bond_lengths_ang": {"La": [2.39, 2.41], "species Hf": [1.99]}, "height_over_the_clean_face's_outermost_heavy_atom_ang": -0.2, "doubt": "Its energy was slow to settle, as La₂O₃'s is without a hole too, and so is a little less sure.", "binding_energy_eV": {"r²SCAN": 532.41, "HSE06": 532.34, "PBEsol": 532.6}, "shifts": [{"from": "the substrate's own line", "eV": {"r²SCAN": 0.33, "HSE06": 0.34, "PBEsol": 0.26}, "initial-state_part_in_r²SCAN_eV": 0.0, "final-state_part_in_r²SCAN_eV": 0.33}], "in_r²SCAN": {"bader_charge_without_and_with_the_hole_e": [-1.32, -0.8], "correction_for_the_hole's_images_already_included_eV": 3.17}}], "agreement_of_the_functionals": {"shifts_whose_sign_they_agree_on": 8, "shifts_whose_sign_they_disagree_on": 0, "their_mean_span": "0.14 eV, or 6% of the shifts' mean size"}, "clean_face's_top_atoms'_binding_energies_in_r²SCAN_eV": ["O bonded to H and 2 La, 0.0 Å deep: 534.17", "O bonded to H and 3 La, 0.3 Å deep: 534.66", "O bonded to 4 La, 2.4 Å deep: 532.16", "O bonded to 6 La, 3.3 Å deep: 531.82", "O bonded to 5 La, 3.2 Å deep: 531.90"], "structure": {"about": "In Å, with z along the outward normal. The atoms with lines are numbered, and the rest of the species and the slab's nearest atoms follow.", "cell_ang": [[11.786, 0.0, 0.0], [-5.893, 10.207, 0.0], [0.0, 0.0, 27.0]], "atoms": ["Hf1 0.00 0.00 0.00", "O2 -1.49 -1.03 1.02", "N3 1.73 -1.22 0.51", "C4 1.57 -2.56 1.04", "O5 -0.55 -1.83 -1.36", "O6 -1.67 0.81 -1.19", "O7 1.01 0.89 -1.46", "C 2.80 -0.55 1.22", "H 2.93 0.48 0.86", "H 3.77 -1.06 1.10", "H 2.62 -0.48 2.31", "H 0.77 -3.08 0.50", "H 2.49 -3.16 0.94", "H 1.31 -2.57 2.11", "C -0.75 1.81 2.48", "N 0.15 1.56 1.37", "C 1.13 2.61 1.29", "H -1.52 1.04 2.53", "H -0.21 1.83 3.44", "H -1.25 2.79 2.38", "H 1.82 2.43 0.46", "H 0.67 3.61 1.14", "H 1.74 2.69 2.21", "H -1.50 -1.28 1.94", "H -2.46 1.06 -0.70", "H -1.03 -2.14 -0.57", "H 3.08 -1.94 -0.80", "H 1.21 3.59 -1.10", "H 3.62 0.38 -1.09", "La 1.79 -0.80 -2.96", "La -0.39 2.10 -3.01", "La -2.48 -0.85 -2.95", "H 1.61 -5.36 -0.46", "La -0.39 -4.22 -2.64", "H -2.12 3.53 -1.07", "O 1.18 3.77 -2.05", "O 3.56 -2.23 -1.60", "O -0.38 -0.23 -3.79", "O -4.52 0.56 -1.88", "O -2.08 3.62 -2.03", "H -4.54 0.12 -1.02", "O 3.93 0.58 -1.98", "O 1.43 -5.31 -1.40", "O -2.08 -3.03 -3.66", "H -2.50 -5.30 -0.46", "O 1.90 1.53 -4.39", "O 1.34 -3.02 -3.61", "H -4.04 -2.17 -0.55"]}, "run_times": ["the ground state of a slab in VASP, in PBEsol and then r²SCAN and then HSE06, with its answer to a field (128 atoms): 5,586 s on 16 vCPUs (Intel Xeon).", "a core hole of a slab in VASP, in PBEsol and then r²SCAN and then HSE06, 7 runs (128 atoms): 1,918 to 4,157 s each on 16 vCPUs (AMD EPYC, Intel Xeon)."]}